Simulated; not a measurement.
{"material": "amorphous SiO₂/largely crystalline HfO₂ with an oxide layer of Al, at 10.9×10¹⁴ cations/cm²", "family": "thinner and thicker dipole layers between amorphous silica and largely crystalline hafnia", "design": {"dopant": "Al", "codopant": null, "share": 50, "cations": 12}, "added_cations_1e14_per_cm2": {"Al": 10.88}, "method": "Learned potentials made this structure. NEP89 quenched the two films, and PET-MAD relaxed them, and then, with every mass set to 25 u, melted the middle of the stack at 5000 K, held it at 3200 K for 4.5 ps, cooled it to 1400 K in 9 ps and then to 100 K, and relaxed it. r²SCAN at 500 eV (PAW, Γ point, dipole correction) then relaxed it for up to 12 steps, towards 0.12 eV/Å. Atoms tagged 0 stayed where the potentials put them, and those tagged 2 moved as one body. The undoped stacks' and crystalline oxides' values were calculated beforehand in the DFT code, with the same PAW files. A threshold shift is the vacuum step of a blank, which is the same stack with a layer of HfO₂, less this stack's. The blank's layer has as many cations as this one. What HSE06 adds to the blank is taken from a blank with eight. No cell was tested for whether bonds still join the silica to the hafnia.", "check_against_measurements": "At this dose the method failed its check. With La, Al and Y, mean shifts from the blank were 0.37 V off, where predicting no shift gives 0.29, though the three came out in the measured order. From the stack with no layer, which wasn't the check's zero, they were 0.20 V off. The measured values were interpolated or scaled from other doses, and the other elements and quantities are unchecked at this one. Measured with Al alone, in other stacks: +40 mV for each 10¹⁴/cm² (Suarez-Segovia et al., IEEE Electron Device Letters), and +0.12 V for 0.56 nm of its oxide (Zheng et al., IEEE Transactions on Electron Devices, 2022).", "limits": "There is no silicon channel, gate metal or fixed charge, and the layer was put at the interface by hand. The potentials have no explicit long-range electrostatics. PET-MAD's energies favour large dipoles more than r²SCAN's do, so it probably exaggerates differences between layers. The slab's free faces can set its gap. The melt's height is fixed by an assumed volume for each oxide, which the added thickness mostly repeats.", "note": "This is one small glass. Its step scatters from glass to glass by 0.6 to 1.2 V, depending on the layer, so only the mean of many is a prediction. A state's shares are as the DFT code divides it among the atoms, and another division would give other shares.", "zero_of_the_shifts": "The blank only adds HfO₂ to HfO₂, which should shift nothing, yet its vacuum step lies 0.41 ± 0.05 V from that of the stack with no layer, for an unknown cause. So the zero of these shifts is unsure by about that much, and those from the blank were mostly more negative than the measured ones.", "threshold_shift_of_all_cells_V": {"mean": 0.295, "standard_error": 0.088, "cells": 125, "mean_from_the_stack_with_no_layer": 0.718}, "left_out_of_the_mean_because": "the gap was under 0.2 eV", "r2SCAN": {"vacuum_step_hafnia_less_silica_eV": -3.885, "slab_gap_eV": 0.031, "highest_filled_state_shares": {"O": 0.96, "Si": 0.04, "Hf": 0.0, "Al": 0.0}, "lowest_empty_state_shares": {"O": 0.41, "Si": 0.0, "Hf": 0.58, "Al": 0.01}, "threshold_shift_V": 3.14, "largest_force_left_eV_per_angstrom": 0.107, "dopants": {"Al": {"effective_coordination_number": 4.29, "oxygen_bond_angstrom": 1.816, "share_of_its_oxygens_on_Si": 0.42, "share_of_its_oxygens_on_Hf": 0.35}}, "Si_O_Si_bridges": 42, "oxygens_on_one_Si": 12, "O_O_bonds": 0}, "structure_from_the_learned_potentials": {"cell_angstrom": [10.5, 10.5, 29.0], "elements": "O O O Si O Si O Si O O O Si Si O Si O Si O O Si O O O Si Si O O O Si Si O Si O Si O Si O Si O Si O O Si O Si O O O O Si O O O O O O O O O O Si O Si O Si O O O O O Si O Hf Hf O Hf O O O O O O Hf O Hf Hf O Hf O Hf O O O O O Hf Hf Hf O O Hf O Hf O O O O Hf Hf O O O Hf O O O Hf O O Hf O O O Hf O O O O O O Hf O Hf O O O Hf O O Hf O O Hf O O O Al O Al O Al O Al Al Al O Al O Al O O O Al O O Al Al O O O O Al O O", "tags": "111010011010001111101001000000111001010101100100101101010011110010001110222112122122121111221112111212121121212122121122212221212111212212121221111111111111111111111111111111", "positions_angstrom": [[2.784, 5.905, 9.883], [4.051, 1.886, 11.678], [4.286, 0.34, 9.566], [3.048, 6.274, 8.313], [5.977, 6.148, 9.804], [3.704, 4.766, 5.848], [3.866, 1.414, 7.359], [3.884, 0.361, 11.125], [1.268, 8.991, 13.326], [5.513, 8.206, 5.234], [6.515, 6.322, 14.271], [8.765, 9.824, 6.166], [5.03, 0.634, 8.175], [2.208, 0.648, 5.41], [5.882, 7.764, 13.77], [5.069, 9.985, 11.792], [5.661, 7.393, 8.829], [6.834, 8.983, 14.321], [8.622, 1.444, 9.697], [8.962, 6.721, 6.357], [3.204, 4.336, 12.185], [8.94, 5.704, 7.637], [10.147, 10.12, 5.322], [2.294, 5.642, 11.391], [7.987, 1.631, 8.153], [7.657, 6.452, 5.387], [0.04, 3.918, 8.794], [5.44, 9.821, 7.284], [5.764, 9.775, 5.677], [8.961, 4.293, 8.434], [2.366, 10.451, 11.507], [6.244, 8.965, 11.273], [0.458, 2.203, 10.701], [3.611, 1.467, 5.758], [2.461, 5.691, 5.245], [7.469, 5.233, 13.522], [8.666, 0.412, 7.356], [5.641, 3.28, 15.131], [1.766, 6.825, 7.492], [9.533, 1.507, 11.044], [6.324, 6.992, 7.431], [7.916, 4.351, 9.679], [3.852, 3.303, 10.984], [6.371, 1.542, 8.226], [6.106, 6.777, 5.825], [7.436, 0.765, 13.736], [8.414, 3.063, 7.504], [5.112, 5.533, 5.422], [1.151, 1.14, 13.652], [1.471, 6.856, 5.883], [6.167, 8.676, 9.683], [10.09, 0.118, 11.845], [4.819, 0.511, 5.082], [9.501, 9.4, 14.5], [8.879, 8.308, 6.762], [5.322, 3.835, 10.565], [3.632, 4.993, 7.469], [3.628, 3.132, 5.436], [2.572, 6.782, 12.414], [8.797, 2.439, 12.14], [1.126, 10.42, 12.587], [5.912, 7.638, 12.167], [1.202, 9.896, 5.828], [1.726, 8.403, 5.348], [6.609, 4.864, 10.484], [1.096, 9.805, 7.432], [4.09, 7.516, 8.512], [7.354, 10.024, 5.349], [6.825, 3.713, 13.978], [2.62, 3.297, 9.9], [0.984, 3.576, 10.084], [10.402, 6.494, 5.616], [4.02, 9.423, 23.484], [9.277, 9.418, 23.496], [5.167, 0.67, 23.918], [2.941, 9.367, 19.792], [1.604, 4.152, 20.194], [0.241, 2.418, 22.1], [1.598, 7.695, 20.219], [5.493, 5.922, 22.099], [5.163, 4.173, 23.914], [4.01, 5.518, 18.01], [4.016, 5.92, 23.484], [8.023, 2.418, 21.914], [5.406, 0.532, 18.295], [1.358, 0.67, 22.382], [6.848, 4.077, 20.232], [0.402, 7.832, 18.314], [4.152, 9.31, 18.069], [8.055, 5.926, 19.862], [0.244, 9.42, 22.101], [8.018, 5.922, 21.913], [1.652, 0.715, 20.22], [9.428, 0.765, 20.054], [4.147, 4.136, 20.052], [1.353, 7.669, 22.378], [5.523, 4.071, 18.56], [3.005, 2.401, 19.772], [6.677, 5.908, 18.397], [2.727, 0.675, 23.857], [0.374, 0.753, 18.528], [10.42, 7.664, 23.912], [2.834, 5.843, 19.763], [5.163, 7.67, 23.915], [3.357, 5.603, 14.882], [9.462, 2.32, 17.989], [7.981, 0.67, 23.875], [5.563, 7.68, 18.568], [4.018, 2.42, 23.486], [4.155, 0.573, 19.885], [2.766, 5.917, 21.895], [9.5, 9.672, 18.186], [1.354, 4.168, 22.379], [2.772, 9.431, 21.897], [1.311, 5.985, 18.332], [5.498, 9.423, 22.105], [8.227, 2.404, 19.776], [1.585, 2.467, 18.246], [2.724, 4.171, 23.853], [9.275, 2.416, 23.496], [0.238, 5.917, 22.096], [6.902, 7.702, 20.292], [7.978, 7.671, 23.87], [6.608, 4.171, 22.396], [10.42, 4.167, 23.914], [4.417, 2.369, 18.178], [2.771, 2.418, 21.896], [1.207, 3.653, 14.63], [2.724, 7.672, 23.847], [6.868, 0.715, 20.091], [8.182, 9.51, 19.765], [7.949, 0.247, 16.397], [9.272, 5.916, 23.495], [7.001, 2.47, 18.105], [7.977, 4.169, 23.87], [8.027, 9.428, 21.914], [0.341, 4.12, 18.296], [10.424, 0.667, 23.917], [4.103, 7.543, 19.912], [6.613, 0.671, 22.399], [6.71, 9.343, 18.373], [5.497, 2.42, 22.106], [6.608, 7.671, 22.396], [10.286, 8.176, 16.438], [5.03, 7.416, 16.59], [7.726, 9.403, 11.678], [0.548, 8.329, 14.812], [10.182, 4.768, 16.604], [9.479, 9.828, 16.29], [4.217, 3.025, 14.488], [4.043, 8.862, 16.045], [0.267, 0.682, 16.35], [2.684, 7.208, 14.128], [8.108, 2.367, 13.688], [8.164, 2.021, 16.673], [9.156, 2.444, 15.133], [8.289, 9.764, 13.264], [5.082, 10.346, 16.092], [0.007, 5.114, 14.914], [2.379, 8.341, 15.615], [7.198, 5.203, 11.952], [1.538, 9.504, 18.344], [6.578, 0.142, 15.201], [0.892, 4.832, 11.169], [6.464, 2.026, 15.71], [2.883, 4.062, 14.063], [0.42, 1.932, 14.995], [9.32, 4.333, 19.606], [9.303, 7.475, 19.472], [4.372, 8.077, 14.264], [0.87, 6.59, 14.473], [4.405, 5.802, 16.292], [5.556, 4.415, 16.3], [8.977, 5.169, 14.001]]}, "structure_after_r2SCAN": {"cell_angstrom": [10.5, 10.5, 29.0], "elements": "O O O Si O Si O Si O O O Si Si O Si O Si O O Si O O O Si Si O O O Si Si O Si O Si O Si O Si O Si O O Si O Si O O O O Si O O O O O O O O O O Si O Si O Si O O O O O Si O Hf Hf O Hf O O O O O O Hf O Hf Hf O Hf O Hf O O O O O Hf Hf Hf O O Hf O Hf O O O O Hf Hf O O O Hf O O O Hf O O Hf O O O Hf O O O O O O Hf O Hf O O O Hf O O Hf O O Hf O O O Al O Al O Al O Al Al Al O Al O Al O O O Al O O Al Al O O O O Al O O", "tags": "111010011010001111101001000000111001010101100100101101010011110010001110222112122122121111221112111212121121212122121122212221212111212212121221111111111111111111111111111111", "positions_angstrom": [[2.779, 5.848, 9.857], [4.004, 1.854, 11.687], [4.287, 0.34, 9.57], [3.048, 6.274, 8.313], [5.926, 6.108, 9.77], [3.704, 4.766, 5.848], [3.866, 1.414, 7.359], [3.844, 0.336, 11.106], [1.184, 8.928, 13.256], [5.513, 8.206, 5.234], [6.36, 6.281, 14.219], [8.765, 9.824, 6.166], [5.03, 0.634, 8.175], [2.208, 0.648, 5.41], [5.768, 7.737, 13.694], [5.02, 9.951, 11.79], [5.648, 7.371, 8.807], [6.73, 8.943, 14.243], [8.583, 1.439, 9.705], [8.962, 6.721, 6.357], [3.183, 4.304, 12.136], [8.94, 5.704, 7.637], [10.147, 10.12, 5.322], [2.257, 5.591, 11.334], [7.987, 1.631, 8.153], [7.657, 6.452, 5.387], [0.04, 3.918, 8.794], [5.44, 9.821, 7.284], [5.764, 9.775, 5.677], [8.961, 4.293, 8.434], [2.325, 10.418, 11.485], [6.182, 8.934, 11.225], [0.451, 2.147, 10.69], [3.611, 1.467, 5.758], [2.461, 5.691, 5.245], [7.322, 5.202, 13.466], [8.666, 0.412, 7.356], [5.485, 3.217, 15.025], [1.766, 6.825, 7.492], [9.512, 1.491, 11.017], [6.324, 6.992, 7.431], [7.91, 4.334, 9.679], [3.829, 3.254, 10.94], [6.371, 1.542, 8.226], [6.106, 6.777, 5.825], [7.334, 0.735, 13.632], [8.414, 3.063, 7.504], [5.112, 5.533, 5.422], [1.101, 1.071, 13.629], [1.471, 6.856, 5.883], [6.146, 8.659, 9.647], [10.01, 0.092, 11.85], [4.819, 0.511, 5.082], [9.4, 9.357, 14.401], [8.879, 8.308, 6.762], [5.302, 3.762, 10.517], [3.632, 4.993, 7.469], [3.628, 3.132, 5.436], [2.493, 6.754, 12.335], [8.797, 2.436, 12.118], [1.071, 10.37, 12.538], [5.836, 7.598, 12.099], [1.202, 9.896, 5.828], [1.726, 8.403, 5.348], [6.562, 4.819, 10.419], [1.096, 9.805, 7.432], [4.09, 7.516, 8.512], [7.354, 10.024, 5.349], [6.679, 3.67, 13.905], [2.603, 3.236, 9.867], [0.975, 3.517, 10.053], [10.402, 6.494, 5.616], [3.774, 9.362, 23.332], [9.031, 9.358, 23.344], [4.921, 0.61, 23.766], [2.722, 9.309, 19.642], [1.373, 4.086, 20.049], [-0.005, 2.358, 21.947], [1.36, 7.64, 20.078], [5.246, 5.861, 21.947], [4.917, 4.112, 23.761], [3.809, 5.478, 17.87], [3.77, 5.859, 23.331], [7.777, 2.358, 21.761], [5.196, 0.469, 18.127], [1.112, 0.61, 22.229], [6.613, 4.009, 20.093], [0.186, 7.763, 18.199], [3.947, 9.246, 17.927], [7.83, 5.865, 19.72], [-0.002, 9.359, 21.948], [7.772, 5.861, 21.76], [1.427, 0.662, 20.081], [9.196, 0.698, 19.93], [3.916, 4.08, 19.907], [1.107, 7.608, 22.225], [5.311, 4.009, 18.419], [2.793, 2.338, 19.619], [6.455, 5.848, 18.268], [2.481, 0.614, 23.704], [0.161, 0.692, 18.4], [10.174, 7.604, 23.759], [2.615, 5.779, 19.612], [4.917, 7.61, 23.762], [3.211, 5.552, 14.776], [9.262, 2.259, 17.874], [7.735, 0.61, 23.722], [5.345, 7.622, 18.441], [3.772, 2.359, 23.334], [3.928, 0.507, 19.724], [2.52, 5.856, 21.742], [9.298, 9.603, 18.064], [1.108, 4.108, 22.226], [2.526, 9.37, 21.744], [1.098, 5.923, 18.208], [5.252, 9.362, 21.952], [8.007, 2.352, 19.638], [1.388, 2.403, 18.099], [2.477, 4.111, 23.7], [9.029, 2.355, 23.343], [-0.008, 5.856, 21.943], [6.66, 7.642, 20.152], [7.732, 7.61, 23.717], [6.362, 4.11, 22.243], [10.174, 4.106, 23.761], [4.212, 2.307, 18.039], [2.524, 2.357, 21.743], [1.064, 3.611, 14.522], [2.478, 7.612, 23.694], [6.635, 0.669, 19.93], [7.958, 9.453, 19.62], [7.792, 0.19, 16.288], [9.026, 5.856, 23.342], [6.806, 2.435, 17.96], [7.731, 4.109, 23.717], [7.781, 9.367, 21.761], [0.131, 4.05, 18.162], [10.178, 0.607, 23.764], [3.867, 7.485, 19.776], [6.366, 0.611, 22.246], [6.5, 9.279, 18.234], [5.251, 2.36, 21.953], [6.362, 7.611, 22.244], [10.119, 8.108, 16.324], [4.882, 7.36, 16.468], [7.671, 9.35, 11.606], [0.417, 8.269, 14.716], [10.012, 4.71, 16.478], [9.316, 9.769, 16.17], [4.052, 2.952, 14.416], [3.896, 8.803, 15.906], [0.094, 0.624, 16.249], [2.545, 7.176, 14.022], [7.986, 2.345, 13.591], [7.989, 1.962, 16.544], [9.013, 2.394, 15.049], [8.256, 9.785, 13.138], [4.937, 10.288, 15.973], [-0.126, 5.064, 14.796], [2.235, 8.271, 15.529], [7.092, 5.17, 11.906], [1.326, 9.44, 18.213], [6.442, 0.08, 15.07], [0.872, 4.755, 11.16], [6.298, 1.955, 15.593], [2.748, 4.008, 13.957], [0.28, 1.887, 14.897], [9.089, 4.288, 19.452], [9.061, 7.415, 19.329], [4.246, 8.052, 14.163], [0.732, 6.538, 14.364], [4.262, 5.751, 16.162], [5.392, 4.351, 16.198], [8.826, 5.129, 13.945]]}, "run_times": ["melt and quench of 2 cells with the learned potential PET-MAD, 64 runs (174 atoms): 3,056 to 6,190 s each on 4 vCPUs (AMD EPYC).", "r²SCAN relaxation, 128 runs (174 atoms): 103 to 1,002 s each on 16 vCPUs (AMD EPYC, Intel Xeon).", "HSE06 single point, 4 runs (174 atoms): 357 to 930 s each on 16 vCPUs (AMD EPYC, Intel Xeon)."]}